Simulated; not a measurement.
{"formula": "Rb2NpPu2S6", "space_group": "C2/m", "property": "Bader charges", "method": {"name": "r²SCAN+rVV10, with Bader's analysis of the density", "program": "our DFT code", "known_error": "In our tests on over 100 crystals, our DFT code's and VASP's mean charges of an element differed by 0.01 e in the median, and by about 0.3 e at most, in perchlorates, where our DFT code's match a calculation with all the electrons."}, "notes": ["A Bader charge is not an oxidation state: in a salt it's usually smaller, and in an alloy it also counts how the atoms share the space.", "Our own script averages the atoms' charges, and gives any maximum of the density on a bond between two like atoms of a non-metal or metalloid to those atoms.", "The values leave out spin–orbit coupling.", "The remaining notes are on the crystal's structure and ground state.", "A partly filled 5f shell has several states in r²SCAN, and a calculation can end in one that is up to 0.1 eV per atom above the lowest, with another gap and another ranking of the magnetic orders.", "The ground state's moments on neptunium and plutonium are the spins alone, without the orbital moments that spin–orbit coupling brings. The real moments on neptunium and plutonium, and their order, may be quite different, or they may vanish.", "r²SCAN puts the filled 5f levels of neptunium and plutonium too high and the empty ones too low, so the real gap may be much wider than r²SCAN's.", "r²SCAN+rVV10 can choose the wrong magnetic order, or give one to a crystal that really has none."], "structure": {"cell": {"a": 7.067, "b": 12.298, "c": 8.045, "beta": 107.27}, "sites": [["Rb", "4g", 0, 0.1691, 0], ["Np", "2c", 0, 0, 0.5], ["Pu", "4h", 0, 0.3344, 0.5], ["S", "4i", 0.2601, 0, 0.3105], ["S", "8j", 0.2248, 0.1634, 0.6878]], "relaxed_in": "r²SCAN+rVV10", "starting_structure": "a calculated one from the Alexandria database"}, "values": {"mean_charges_e": {"Rb": 0.82, "Np": 2.02, "Pu": 1.84, "S": -1.22}, "mean_basin_volumes_Å3": {"Rb": 28.9, "Np": 19.4, "Pu": 20.6, "S": 33.3}}, "ground_state": {"method": "r²SCAN+rVV10", "program": "our DFT code", "energy_above_hull_meV_per_atom": 6, "magnetic_order": "antiferromagnetic"}, "notes_on_the_results": {"notes": ["The basins leave out 5% of the cell, where the density is under 0.001 electrons per bohr³."]}, "run_times": {"this_property": ["Our DFT code, r²SCAN+rVV10 single point with Bader charges (22 atoms, 75 k-points, spin-polarised): 11 min on 16 vCPUs (Intel Xeon)."]}}